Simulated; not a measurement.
{"series": "dissociative adsorption, as the site changes (reaction: NH₃(g) → NH₂* + H*; crystal: Si; face: (001)-2×1 with rebonded SB steps; cover of the other sites: H)", "what_changes": "the site", "about": "These values are gathered from the members' own records, and the series may have further members that aren't given here. A pair of members is compared in the methods that have both. The methods disagree on it if two put it in opposite orders, each by more than any stated margin, and it's otherwise too close to tell if one is within that margin. Signs are counted likewise. A percentage is null where the mean size is within the margin. Agreement between methods doesn't show that they're right.", "quantities": [{"quantity": "the barrier from the lowest earlier minimum on the surface to the saddle, in eV", "methods_and_checks": [{"for": ["at the two atoms of the upper terrace's last dimer (bare Si and bare Si)"], "about": "Plane-wave PAW DFT on slabs in the DFT code, with no zero-point terms. A learned potential proposed the structures, r²SCAN+rVV10 converged them, and any other method is a single point on those. This sort of step missed our check against measurements. Against 3 measured activation energies of hydrides' and HCl's sticking on Si(001) and Ge(001), with zero-point terms added and the lowest of our mechanisms for each, r²SCAN+rVV10 was off by 0.33 eV on average (98% of their mean size), and too low in each. On the same structures the error was 0.26 eV (77%) in HSE06-D3(BJ), 0.21 eV (62%) in rev-vdW-DF2, 0.19 eV (57%) in RPBE. An apparent activation energy of sticking is only a rough measure of the saddle's energy from the gas. RPBE has no dispersion term, so can put a state that dispersion binds, as it does a large adsorbed molecule, far too high. The methods' agreement is therefore also counted without it. A value “on a cluster” is a hybrid's on the slab, corrected to the named method on a cluster that is cut from it, and so isn't independent of that hybrid's."}, {"for": ["at two neighbouring rebonded atoms at a step's foot (bare Si and bare Si)"], "about": "Plane-wave PAW DFT on slabs in the DFT code, with no zero-point terms. A learned potential proposed the structures, r²SCAN+rVV10 converged them, and any other method is a single point on those. This sort of step missed our check against measurements. Against 3 measured activation energies of hydrides' and HCl's sticking on Si(001) and Ge(001), with zero-point terms added and the lowest of our mechanisms for each, r²SCAN+rVV10 was off by 0.33 eV on average (98% of their mean size), and too low in each. On the same structures the error was 0.26 eV (77%) in HSE06-D3(BJ), 0.21 eV (62%) in rev-vdW-DF2, 0.19 eV (57%) in RPBE. An apparent activation energy of sticking is only a rough measure of the saddle's energy from the gas. RPBE has no dispersion term, so can put a state that dispersion binds, as it does a large adsorbed molecule, far too high. The methods' agreement is therefore also counted without it."}], "members": [{"member": "at the two atoms of the upper terrace's last dimer (bare Si and bare Si)", "r²SCAN+rVV10": 0.72, "CCSD(T) on a cluster": 0.88, "HSE06-D3(BJ)": 0.78, "rev-vdW-DF2": 0.7, "RPBE": 0.71, "ωB97M-V on a cluster": 0.91}, {"member": "at two neighbouring rebonded atoms at a step's foot (bare Si and bare Si)", "r²SCAN+rVV10": 0.35, "HSE06-D3(BJ)": 0.44, "rev-vdW-DF2": 0.36, "RPBE": 0.39}], "agreement": {"margin": 0.03, "all methods but CCSD(T) on a cluster and RPBE and ωB97M-V on a cluster": {"on_each_member's_sign": {"agree": 2, "disagree": 0}, "on_each_pair's_order": {"agree": 1, "disagree": 0}}, "all methods": {"on_each_member's_sign": {"agree": 2, "disagree": 0}, "on_each_pair's_order": {"agree": 1, "disagree": 0}}, "HSE06-D3(BJ) against r²SCAN+rVV10": {"on_each_member's_sign": {"agree": 2, "disagree": 0}, "on_each_pair's_order": {"agree": 1, "disagree": 0}, "mean_difference": 0.075, "mean_absolute_difference_as_percent_of_the_mean_size": 14.0, "mean_absolute_difference_in_changes_between_members_as_percent_of_their_mean_size": 8.1}, "rev-vdW-DF2 against r²SCAN+rVV10": {"on_each_member's_sign": {"agree": 2, "disagree": 0}, "on_each_pair's_order": {"agree": 1, "disagree": 0}, "mean_difference": -0.005, "mean_absolute_difference_as_percent_of_the_mean_size": 2.8, "mean_absolute_difference_in_changes_between_members_as_percent_of_their_mean_size": 8.1}, "RPBE against r²SCAN+rVV10": {"on_each_member's_sign": {"agree": 2, "disagree": 0}, "on_each_pair's_order": {"agree": 1, "disagree": 0}, "mean_difference": 0.015, "mean_absolute_difference_as_percent_of_the_mean_size": 4.7, "mean_absolute_difference_in_changes_between_members_as_percent_of_their_mean_size": 13.5}}}, {"quantity": "the largest rise on the whole way from the reactants to the products, any desorption included, in eV", "methods_and_checks": [{"for": ["at the two atoms of the upper terrace's last dimer (bare Si and bare Si)"], "about": "Plane-wave PAW DFT on slabs in the DFT code, with no zero-point terms. A learned potential proposed the structures, r²SCAN+rVV10 converged them, and any other method is a single point on those. This sort of step missed our check against measurements. Against 3 measured activation energies of hydrides' and HCl's sticking on Si(001) and Ge(001), with zero-point terms added and the lowest of our mechanisms for each, r²SCAN+rVV10 was off by 0.33 eV on average (98% of their mean size), and too low in each. On the same structures the error was 0.26 eV (77%) in HSE06-D3(BJ), 0.21 eV (62%) in rev-vdW-DF2, 0.19 eV (57%) in RPBE. An apparent activation energy of sticking is only a rough measure of the saddle's energy from the gas. RPBE has no dispersion term, so can put a state that dispersion binds, as it does a large adsorbed molecule, far too high. The methods' agreement is therefore also counted without it. A value “on a cluster” is a hybrid's on the slab, corrected to the named method on a cluster that is cut from it, and so isn't independent of that hybrid's."}, {"for": ["at two neighbouring rebonded atoms at a step's foot (bare Si and bare Si)"], "about": "Plane-wave PAW DFT on slabs in the DFT code, with no zero-point terms. A learned potential proposed the structures, r²SCAN+rVV10 converged them, and any other method is a single point on those. This sort of step missed our check against measurements. Against 3 measured activation energies of hydrides' and HCl's sticking on Si(001) and Ge(001), with zero-point terms added and the lowest of our mechanisms for each, r²SCAN+rVV10 was off by 0.33 eV on average (98% of their mean size), and too low in each. On the same structures the error was 0.26 eV (77%) in HSE06-D3(BJ), 0.21 eV (62%) in rev-vdW-DF2, 0.19 eV (57%) in RPBE. An apparent activation energy of sticking is only a rough measure of the saddle's energy from the gas. RPBE has no dispersion term, so can put a state that dispersion binds, as it does a large adsorbed molecule, far too high. The methods' agreement is therefore also counted without it."}], "members": [{"member": "at the two atoms of the upper terrace's last dimer (bare Si and bare Si)", "r²SCAN+rVV10": 0.72, "CCSD(T) on a cluster": 0.88, "HSE06-D3(BJ)": 0.78, "rev-vdW-DF2": 0.7, "RPBE": 0.71, "ωB97M-V on a cluster": 0.91}, {"member": "at two neighbouring rebonded atoms at a step's foot (bare Si and bare Si)", "r²SCAN+rVV10": 0.35, "HSE06-D3(BJ)": 0.44, "rev-vdW-DF2": 0.36, "RPBE": 0.39}], "agreement": {"margin": 0.03, "all methods but CCSD(T) on a cluster and RPBE and ωB97M-V on a cluster": {"on_each_member's_sign": {"agree": 2, "disagree": 0}, "on_each_pair's_order": {"agree": 1, "disagree": 0}}, "all methods": {"on_each_member's_sign": {"agree": 2, "disagree": 0}, "on_each_pair's_order": {"agree": 1, "disagree": 0}}, "HSE06-D3(BJ) against r²SCAN+rVV10": {"on_each_member's_sign": {"agree": 2, "disagree": 0}, "on_each_pair's_order": {"agree": 1, "disagree": 0}, "mean_difference": 0.075, "mean_absolute_difference_as_percent_of_the_mean_size": 14.0, "mean_absolute_difference_in_changes_between_members_as_percent_of_their_mean_size": 8.1}, "rev-vdW-DF2 against r²SCAN+rVV10": {"on_each_member's_sign": {"agree": 2, "disagree": 0}, "on_each_pair's_order": {"agree": 1, "disagree": 0}, "mean_difference": -0.005, "mean_absolute_difference_as_percent_of_the_mean_size": 2.8, "mean_absolute_difference_in_changes_between_members_as_percent_of_their_mean_size": 8.1}, "RPBE against r²SCAN+rVV10": {"on_each_member's_sign": {"agree": 2, "disagree": 0}, "on_each_pair's_order": {"agree": 1, "disagree": 0}, "mean_difference": 0.015, "mean_absolute_difference_as_percent_of_the_mean_size": 4.7, "mean_absolute_difference_in_changes_between_members_as_percent_of_their_mean_size": 13.5}}}, {"quantity": "the saddle's energy from the gas, in eV", "methods_and_checks": [{"for": ["at the two atoms of the upper terrace's last dimer (bare Si and bare Si)"], "about": "Plane-wave PAW DFT on slabs in the DFT code, with no zero-point terms. A learned potential proposed the structures, r²SCAN+rVV10 converged them, and any other method is a single point on those. This sort of step missed our check against measurements. Against 3 measured activation energies of hydrides' and HCl's sticking on Si(001) and Ge(001), with zero-point terms added and the lowest of our mechanisms for each, r²SCAN+rVV10 was off by 0.33 eV on average (98% of their mean size), and too low in each. On the same structures the error was 0.26 eV (77%) in HSE06-D3(BJ), 0.21 eV (62%) in rev-vdW-DF2, 0.19 eV (57%) in RPBE. An apparent activation energy of sticking is only a rough measure of the saddle's energy from the gas. RPBE has no dispersion term, so can put a state that dispersion binds, as it does a large adsorbed molecule, far too high. The methods' agreement is therefore also counted without it. A value “on a cluster” is a hybrid's on the slab, corrected to the named method on a cluster that is cut from it, and so isn't independent of that hybrid's."}, {"for": ["at two neighbouring rebonded atoms at a step's foot (bare Si and bare Si)"], "about": "Plane-wave PAW DFT on slabs in the DFT code, with no zero-point terms. A learned potential proposed the structures, r²SCAN+rVV10 converged them, and any other method is a single point on those. This sort of step missed our check against measurements. Against 3 measured activation energies of hydrides' and HCl's sticking on Si(001) and Ge(001), with zero-point terms added and the lowest of our mechanisms for each, r²SCAN+rVV10 was off by 0.33 eV on average (98% of their mean size), and too low in each. On the same structures the error was 0.26 eV (77%) in HSE06-D3(BJ), 0.21 eV (62%) in rev-vdW-DF2, 0.19 eV (57%) in RPBE. An apparent activation energy of sticking is only a rough measure of the saddle's energy from the gas. RPBE has no dispersion term, so can put a state that dispersion binds, as it does a large adsorbed molecule, far too high. The methods' agreement is therefore also counted without it."}], "members": [{"member": "at the two atoms of the upper terrace's last dimer (bare Si and bare Si)", "r²SCAN+rVV10": -0.52, "CCSD(T) on a cluster": -0.24, "HSE06-D3(BJ)": -0.47, "rev-vdW-DF2": -0.45, "RPBE": -0.13, "ωB97M-V on a cluster": -0.42}, {"member": "at two neighbouring rebonded atoms at a step's foot (bare Si and bare Si)", "r²SCAN+rVV10": -0.97, "HSE06-D3(BJ)": -0.94, "rev-vdW-DF2": -1.05, "RPBE": -0.62}], "agreement": {"margin": 0.03, "all methods but CCSD(T) on a cluster and RPBE and ωB97M-V on a cluster": {"on_each_member's_sign": {"agree": 2, "disagree": 0}, "on_each_pair's_order": {"agree": 1, "disagree": 0}}, "all methods": {"on_each_member's_sign": {"agree": 2, "disagree": 0}, "on_each_pair's_order": {"agree": 1, "disagree": 0}}, "HSE06-D3(BJ) against r²SCAN+rVV10": {"on_each_member's_sign": {"agree": 2, "disagree": 0}, "on_each_pair's_order": {"agree": 1, "disagree": 0}, "mean_difference": 0.04, "mean_absolute_difference_as_percent_of_the_mean_size": 5.4, "mean_absolute_difference_in_changes_between_members_as_percent_of_their_mean_size": 4.4}, "rev-vdW-DF2 against r²SCAN+rVV10": {"on_each_member's_sign": {"agree": 2, "disagree": 0}, "on_each_pair's_order": {"agree": 1, "disagree": 0}, "mean_difference": -0.005, "mean_absolute_difference_as_percent_of_the_mean_size": 10.1, "mean_absolute_difference_in_changes_between_members_as_percent_of_their_mean_size": 33.3}, "RPBE against r²SCAN+rVV10": {"on_each_member's_sign": {"agree": 2, "disagree": 0}, "on_each_pair's_order": {"agree": 1, "disagree": 0}, "mean_difference": 0.37, "mean_absolute_difference_as_percent_of_the_mean_size": 49.7, "mean_absolute_difference_in_changes_between_members_as_percent_of_their_mean_size": 8.9}}}, {"quantity": "the adsorption energy, in eV", "methods_and_checks": [{"for": ["at the two atoms of the upper terrace's last dimer (bare Si and bare Si)"], "about": "Plane-wave PAW DFT on slabs in the DFT code, with no zero-point terms. A learned potential proposed the structures, r²SCAN+rVV10 converged them, and any other method is a single point on those. This sort of step missed our check against measurements. Against 3 measured activation energies of hydrides' and HCl's sticking on Si(001) and Ge(001), with zero-point terms added and the lowest of our mechanisms for each, r²SCAN+rVV10 was off by 0.33 eV on average (98% of their mean size), and too low in each. On the same structures the error was 0.26 eV (77%) in HSE06-D3(BJ), 0.21 eV (62%) in rev-vdW-DF2, 0.19 eV (57%) in RPBE. An apparent activation energy of sticking is only a rough measure of the saddle's energy from the gas. RPBE has no dispersion term, so can put a state that dispersion binds, as it does a large adsorbed molecule, far too high. The methods' agreement is therefore also counted without it. A value “on a cluster” is a hybrid's on the slab, corrected to the named method on a cluster that is cut from it, and so isn't independent of that hybrid's."}, {"for": ["at two neighbouring rebonded atoms at a step's foot (bare Si and bare Si)"], "about": "Plane-wave PAW DFT on slabs in the DFT code, with no zero-point terms. A learned potential proposed the structures, r²SCAN+rVV10 converged them, and any other method is a single point on those. This sort of step missed our check against measurements. Against 3 measured activation energies of hydrides' and HCl's sticking on Si(001) and Ge(001), with zero-point terms added and the lowest of our mechanisms for each, r²SCAN+rVV10 was off by 0.33 eV on average (98% of their mean size), and too low in each. On the same structures the error was 0.26 eV (77%) in HSE06-D3(BJ), 0.21 eV (62%) in rev-vdW-DF2, 0.19 eV (57%) in RPBE. An apparent activation energy of sticking is only a rough measure of the saddle's energy from the gas. RPBE has no dispersion term, so can put a state that dispersion binds, as it does a large adsorbed molecule, far too high. The methods' agreement is therefore also counted without it."}], "members": [{"member": "at the two atoms of the upper terrace's last dimer (bare Si and bare Si)", "r²SCAN+rVV10": -1.24, "CCSD(T) on a cluster": -1.13, "HSE06-D3(BJ)": -1.25, "rev-vdW-DF2": -1.15, "RPBE": -0.84, "ωB97M-V on a cluster": -1.32}, {"member": "at two neighbouring rebonded atoms at a step's foot (bare Si and bare Si)", "r²SCAN+rVV10": -1.32, "HSE06-D3(BJ)": -1.38, "rev-vdW-DF2": -1.42, "RPBE": -1.01}], "agreement": {"margin": 0.03, "all methods but CCSD(T) on a cluster and RPBE and ωB97M-V on a cluster": {"on_each_member's_sign": {"agree": 2, "disagree": 0}, "on_each_pair's_order": {"agree": 1, "disagree": 0}}, "all methods": {"on_each_member's_sign": {"agree": 2, "disagree": 0}, "on_each_pair's_order": {"agree": 1, "disagree": 0}}, "HSE06-D3(BJ) against r²SCAN+rVV10": {"on_each_member's_sign": {"agree": 2, "disagree": 0}, "on_each_pair's_order": {"agree": 1, "disagree": 0}, "mean_difference": -0.035, "mean_absolute_difference_as_percent_of_the_mean_size": 2.7, "mean_absolute_difference_in_changes_between_members_as_percent_of_their_mean_size": 62.5}, "rev-vdW-DF2 against r²SCAN+rVV10": {"on_each_member's_sign": {"agree": 2, "disagree": 0}, "on_each_pair's_order": {"agree": 1, "disagree": 0}, "mean_difference": -0.005, "mean_absolute_difference_as_percent_of_the_mean_size": 7.4, "mean_absolute_difference_in_changes_between_members_as_percent_of_their_mean_size": 237.5}, "RPBE against r²SCAN+rVV10": {"on_each_member's_sign": {"agree": 2, "disagree": 0}, "on_each_pair's_order": {"agree": 1, "disagree": 0}, "mean_difference": 0.355, "mean_absolute_difference_as_percent_of_the_mean_size": 27.7, "mean_absolute_difference_in_changes_between_members_as_percent_of_their_mean_size": 112.5}}}, {"quantity": "the reaction energy, in eV", "methods_and_checks": [{"for": ["at the two atoms of the upper terrace's last dimer (bare Si and bare Si)"], "about": "Plane-wave PAW DFT on slabs in the DFT code, with no zero-point terms. A learned potential proposed the structures, r²SCAN+rVV10 converged them, and any other method is a single point on those. This sort of step missed our check against measurements. Against 3 measured activation energies of hydrides' and HCl's sticking on Si(001) and Ge(001), with zero-point terms added and the lowest of our mechanisms for each, r²SCAN+rVV10 was off by 0.33 eV on average (98% of their mean size), and too low in each. On the same structures the error was 0.26 eV (77%) in HSE06-D3(BJ), 0.21 eV (62%) in rev-vdW-DF2, 0.19 eV (57%) in RPBE. An apparent activation energy of sticking is only a rough measure of the saddle's energy from the gas. RPBE has no dispersion term, so can put a state that dispersion binds, as it does a large adsorbed molecule, far too high. The methods' agreement is therefore also counted without it. A value “on a cluster” is a hybrid's on the slab, corrected to the named method on a cluster that is cut from it, and so isn't independent of that hybrid's."}, {"for": ["at two neighbouring rebonded atoms at a step's foot (bare Si and bare Si)"], "about": "Plane-wave PAW DFT on slabs in the DFT code, with no zero-point terms. A learned potential proposed the structures, r²SCAN+rVV10 converged them, and any other method is a single point on those. This sort of step missed our check against measurements. Against 3 measured activation energies of hydrides' and HCl's sticking on Si(001) and Ge(001), with zero-point terms added and the lowest of our mechanisms for each, r²SCAN+rVV10 was off by 0.33 eV on average (98% of their mean size), and too low in each. On the same structures the error was 0.26 eV (77%) in HSE06-D3(BJ), 0.21 eV (62%) in rev-vdW-DF2, 0.19 eV (57%) in RPBE. An apparent activation energy of sticking is only a rough measure of the saddle's energy from the gas. RPBE has no dispersion term, so can put a state that dispersion binds, as it does a large adsorbed molecule, far too high. The methods' agreement is therefore also counted without it."}], "members": [{"member": "at the two atoms of the upper terrace's last dimer (bare Si and bare Si)", "r²SCAN+rVV10": -2.33, "CCSD(T) on a cluster": -2.22, "HSE06-D3(BJ)": -2.25, "rev-vdW-DF2": -2.12, "RPBE": -1.82, "ωB97M-V on a cluster": -2.44}, {"member": "at two neighbouring rebonded atoms at a step's foot (bare Si and bare Si)", "r²SCAN+rVV10": -2.55, "HSE06-D3(BJ)": -2.5, "rev-vdW-DF2": -2.49, "RPBE": -2.12}], "agreement": {"margin": 0.03, "all methods but CCSD(T) on a cluster and RPBE and ωB97M-V on a cluster": {"on_each_member's_sign": {"agree": 2, "disagree": 0}, "on_each_pair's_order": {"agree": 1, "disagree": 0}}, "all methods": {"on_each_member's_sign": {"agree": 2, "disagree": 0}, "on_each_pair's_order": {"agree": 1, "disagree": 0}}, "HSE06-D3(BJ) against r²SCAN+rVV10": {"on_each_member's_sign": {"agree": 2, "disagree": 0}, "on_each_pair's_order": {"agree": 1, "disagree": 0}, "mean_difference": 0.065, "mean_absolute_difference_as_percent_of_the_mean_size": 2.7, "mean_absolute_difference_in_changes_between_members_as_percent_of_their_mean_size": 13.6}, "rev-vdW-DF2 against r²SCAN+rVV10": {"on_each_member's_sign": {"agree": 2, "disagree": 0}, "on_each_pair's_order": {"agree": 1, "disagree": 0}, "mean_difference": 0.135, "mean_absolute_difference_as_percent_of_the_mean_size": 5.5, "mean_absolute_difference_in_changes_between_members_as_percent_of_their_mean_size": 68.2}, "RPBE against r²SCAN+rVV10": {"on_each_member's_sign": {"agree": 2, "disagree": 0}, "on_each_pair's_order": {"agree": 1, "disagree": 0}, "mean_difference": 0.47, "mean_absolute_difference_as_percent_of_the_mean_size": 19.3, "mean_absolute_difference_in_changes_between_members_as_percent_of_their_mean_size": 36.4}}}]}